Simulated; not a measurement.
{"formula": "CoGeAs", "space_group": "P2_1/c", "property": "band gap", "method": {"name": "HSE06, without phonons or spin–orbit coupling", "program": "dft", "known_error": "In our tests HSE06 closed several narrow gaps, of up to 0.3 eV, and an optical one of 0.75 eV. A zero can also be false where the real crystal has a lower symmetry."}, "notes": ["The run keeps the crystal's symmetry, so it could miss a gap that needs orbitals or charges to order.", "The remaining notes are on the crystal's structure and ground state.", "r²SCAN puts the magnetic metals Cr, Fe and Co too low in energy beside many of their compounds, so one that has been made can seem unstable, most of all where that element is among its competing phases.", "r²SCAN can give a metal moments that are too large, or that the real one lacks, and can choose the wrong order."], "caution": "The crystal's structure or ground state is in some doubt; see the notes after the results.", "values": {"band_gap_eV": 0.0, "sizes_of_the_largest_moments_within_atomic_spheres_μB": {"Co": 0.77}}, "structure": {"cell": {"a": 5.633, "b": 5.905, "c": 6.122, "beta": 117.31}, "sites": [["Co", "4e", 0.2435, 0.0084, 0.4976], ["Ge", "4e", 0.3417, 0.6423, 0.6832], ["As", "4e", 0.1602, 0.124, 0.8208]], "relaxed_in": "r²SCAN", "starting_structure": "a calculated one from the Alexandria database"}, "ground_state": {"method": "r²SCAN", "program": "dft", "energy_above_hull_meV_per_atom": 60, "band_gap_eV": 0.0, "magnetic_order": "antiferromagnetic", "kind_of_order_is_decided_in_this_method": false}, "notes_on_the_results": {"notes": ["The remaining notes are on the crystal's structure and ground state.", "The magnetic order is undecided, since the lowest states are too close to rank with confidence."]}, "run_times": {"this_property": ["HSE06 single point with band energies (12 atoms, 96 k-points, bands at 11 k-points, spin-polarised): 3.7 min on 16 vCPUs (AMD EPYC).", "HSE06 single point (12 atoms, 96 k-points, spin-polarised): 75 s on 16 vCPUs (AMD EPYC).", "Together these used 79 vCPU-minutes."]}}